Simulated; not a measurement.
{"film": "amorphous silicon oxycarbide with 9% C and no H", "guest": "La", "charge": "+1", "method": "Plane-wave PAW DFT in our DFT code, at Γ, in fixed periodic cells with one added atom of the guest. Many starts were proposed by a learned potential, and r²SCAN found every structure here, with a cutoff of 330 eV, coarse grids and a held total spin. Energies are single points at those structures, with a free spin and the program's search for lower electronic states, in r²SCAN, r²SCAN+rVV10 and PBEsol at 570 eV, and in HSE06 and DD-PBE0 at 510 eV. (The cutoffs are smooth, and the program's warnings quote their upper ends, 10% higher.) Another method may prefer another site, spin or path than r²SCAN's. DD-PBE0 is PBE0 with 1/ε∞ of exact exchange, here 0.39. A full shell with a wide gap was tested for a magnetic state only in r²SCAN. There is no spin–orbit coupling, and no thermal or zero-point term. A cell's highest filled and lowest empty Kohn–Sham levels are given where they lie at the guest, shifted for its images, which can put them outside the gap.", "cells": "The film is modelled by 5 periodic cells, with no surface, which were chosen from 12 for a low energy and a wide gap. Each was built from chosen groups, with no dangling bond, by Wooten, Winer and Weaire's bond switching on our own rough springs, at a chosen 2.3 g/cm³, so its chemistry is assumed, and a deposited film has more defects. The learned potential PET-MAD-S 1.6 then relaxed each, with or without a brief anneal, and kept whichever of 50 or more local disturbances lowered it, and r²SCAN+rVV10 relaxed it to zero stress. This record uses 3 of them.", "check_against_measurements": "This film and charge haven't been checked. In the method's main check, which it missed, singly charged ions' barriers in SiO₂ and As₂Se₃ were about a quarter too low. Six looser comparisons were from 56% too low to 31% too high, and four disputed or doubtful measurements were missed by factors of 2 to 9.", "known_errors": "Cells' barriers scatter by a median 21% of their mean. A missed chain leaves a barrier too high, and a missed site too low. Searched twice as hard from another seed, 11 barriers under 2.8 eV moved by a mean of 7% (37% at worst). Higher ones are usually too high: 11 moved by a mean of 12% (39% at worst), mostly downwards. The RPA, at r²SCAN's structures, differed from 113 full shells' barriers by a mean of 4%, and VASP's r²SCAN from 14 barriers by 1%. In cells four times as large, 9 barriers at charge +1 moved by a mean of 1.4%, and 3 other saddles weren't found again. Real films have rarer and deeper traps, and other defects, than a few small cells do.", "film_alone": {"atoms_in_a_cell": {"Si": 42, "C": 10, "O": 64}, "density_g_per_cm3": 2.38, "r²SCAN_permittivity_at_Γ_as_a_median_of_three_cells": {"static": 4.67, "optical": 2.57}, "gap_at_Γ_eV": {"r²SCAN": 5.34, "r²SCAN+rVV10": 5.29, "PBEsol": 4.69, "HSE06": 6.15, "DD-PBE0": 8.11}}, "definitions": "A cell's barrier is the highest top on the lowest chain of hops found that takes the guest from its lowest site to a site at least 10 Å away, and counts from the lowest site. The search, in r²SCAN, pulled the guest from the low sites in many directions, ran elastic bands between some of them, converged the saddles that mattered, and relaxed to both sides of each. The other methods were run only at the first site and r²SCAN's one or two highest tops, so they can miss their own highest. It's that atom's own barrier, with no field and no other defect. The charge is the whole cell's, and the barrier has no correction for its images. The film's strain energy is that of its atoms as they stand, with the guest taken away, over the untouched film. Its lasting change compares the last site with the first, each emptied and relaxed. Two of the film's atoms count as bonded up to 0.33 Å over their covalent radii's sum, unless both are Si, Ge, B or P and they share two or more N, O or C neighbours. A bond is listed as broken or made only if their distance also changes by over 0.5 Å, and a metal's contacts with metals, Si or Ge aren't listed.", "this_charge's_mean_energy_over_the_stablest_at_mid-gap_eV": {"r²SCAN": 0.0, "HSE06": 0.0}, "mean_barrier_eV": {"r²SCAN": 3.25, "r²SCAN+rVV10": 3.25, "PBEsol": 3.1, "HSE06": 3.44, "DD-PBE0": 3.65}, "methods_spread_percent_of_r²SCAN's": 17, "methods_agree_on_the_cells'_order": true, "rates": {"about": "log₁₀ of the rate a second of such a move, from each method's mean barrier, with an assumed prefactor of 10¹³ a second, no field, and the film and the charge unchanged. An error of 0.2 eV is 1.5 powers of ten at 400 °C.", "100 °C": {"r²SCAN": -30.9, "r²SCAN+rVV10": -30.9, "PBEsol": -28.9, "HSE06": -33.5, "DD-PBE0": -36.3, "r²SCAN's_slowest_and_fastest_cells": [-34.2, -26.4]}, "400 °C": {"r²SCAN": -11.3, "r²SCAN+rVV10": -11.3, "PBEsol": -10.2, "HSE06": -12.8, "DD-PBE0": -14.3, "r²SCAN's_slowest_and_fastest_cells": [-13.2, -8.8]}}, "by_cell": {"cell 1": {"search": "12 paths that a learned potential proposed, 608 pulls (162 of them drawing together atoms of the film that had lost a bond) and 25 bands met 201 sites and 56 converged saddles, in 21,522 force calls, of which the last 7,261 gained little or nothing.", "barrier_eV": {"r²SCAN": 3.5, "r²SCAN+rVV10": 3.36, "PBEsol": 3.48, "HSE06": 3.89, "DD-PBE0": 4.09}, "r²SCAN": {"lowest_site": {"film's_bonds_changed": {"broken": {"Si–O": 2}, "made": {"Si–Si": 1}}, "neighbours_Å": "O 2.09, O 2.11, O 2.52, O 3.27", "guest's_Bader_charge_e": 2.23, "cell's_moment_μB": 0, "lowest_empty_level": {"over_the_film's_valence_edge_eV": 3.72, "share_on_the_guest": 0.92}, "film's_strain_energy_eV": 7.48, "atoms_within_3.6_Å_of_the_guest_xyz": "O 1.10 0.96 1.50; O -1.50 -0.16 1.48; O -1.61 1.75 -0.82; O -1.50 0.16 -2.90; Si -2.51 1.04 -2.02; Si 1.71 0.69 2.98"}, "highest_top": {"distance_from_the_lowest_site_Å": 8.0, "film's_bonds_changed_since_then": {"broken": {"Si–Si": 1}, "made": {"Si–O": 2}}, "neighbours_Å": "O 2.42, O 2.48, O 2.67, O 2.68, O 3.02, O 3.32", "guest's_Bader_charge_e": 1.51, "cell's_moment_μB": 0.0, "guest's_Hirshfeld_moment_μB": 0.28, "lowest_empty_level": {"over_the_film's_valence_edge_eV": 4.76, "share_on_the_guest": 0.53}, "film's_strain_energy_eV": 1.19, "atoms_within_3.6_Å_of_the_guest_xyz": "O 2.30 -0.49 0.57; O -2.00 -1.28 -0.72; O 1.19 -2.31 -0.59; O 1.07 1.86 -1.60; O -2.56 1.15 -1.12; Si -3.22 -0.21 -0.48; O -3.07 -0.02 1.13; O -1.23 0.15 -3.08; Si 2.71 -2.04 0.08; O 2.26 -0.24 -2.58; O 2.79 2.03 0.83; O -0.09 3.58 -0.24"}, "hops": [{"top_eV": 3.45, "neighbours_at_the_top_Å": "O 2.50, O 2.69, O 2.75, O 2.83, O 2.87", "next_site_eV": 0.9, "neighbours_there_Å": "O 2.05, O 2.49, Si 3.07", "guest_moves_Å": 0.4, "film's_largest_move_Å": 2.3, "lesser_sites_passed": 3}, {"top_eV": 2.87, "neighbours_at_the_top_Å": "O 2.27, O 2.58, O 2.64, O 2.73, O 2.79", "next_site_eV": 0.57, "neighbours_there_Å": "O 2.17, O 2.52, O 2.77, O 2.89, Si 2.95, O 3.16", "guest_moves_Å": 1.3, "film's_largest_move_Å": 2.0, "lesser_sites_passed": 1}, {"top_eV": 2.75, "neighbours_at_the_top_Å": "O 2.07, O 2.30, O 2.43, O 2.58, O 2.61, O 2.62, O 3.25", "next_site_eV": 2.43, "neighbours_there_Å": "O 2.16, O 2.42, O 2.47, O 2.62, O 2.64, O 2.70, O 2.95, O 3.01", "guest_moves_Å": 6.6, "film's_largest_move_Å": 1.4, "lesser_sites_passed": 3}, {"top_eV": 2.86, "neighbours_at_the_top_Å": "O 2.47, O 2.48, O 2.54, O 2.59, O 2.65, O 2.68, O 2.90", "next_site_eV": 1.86, "neighbours_there_Å": "O 2.29, O 2.46, O 2.46, O 2.66, O 2.79, O 2.84, Si 2.99", "guest_moves_Å": 0.7, "film's_largest_move_Å": 1.5, "lesser_sites_passed": 1}, {"top_eV": 3.5, "top_is": "the highest point of a pull or a band, as no saddle converged", "neighbours_at_the_top_Å": "O 2.42, O 2.48, O 2.67, O 2.68, O 3.02, O 3.32", "next_site_eV": 1.8, "neighbours_there_Å": "O 2.14, O 2.38, O 2.57, O 2.65", "guest_moves_Å": 1.7, "film's_largest_move_Å": 1.8, "lesser_sites_passed": 1}, {"top_eV": 3.01, "neighbours_at_the_top_Å": "O 2.45, O 2.64, Si 2.64, O 2.85, O 2.94", "next_site_eV": 1.86, "neighbours_there_Å": "O 2.13, O 2.48, O 2.59, O 2.89, O 2.95, O 3.22", "guest_moves_Å": 2.5, "film's_largest_move_Å": 0.8}], "film's_bonds_changed_at_the_end": {"broken": {"Si–Si": 1, "Si–O": 1}, "made": {"Si–O": 2}}, "lasting_change_in_the_film_eV": 0.0}}, "cell 2": {"search": "9 paths that a learned potential proposed, 587 pulls (72 of them drawing together atoms of the film that had lost a bond) and 28 bands met 208 sites and 48 converged saddles, in 22,146 force calls, of which the last 7,361 gained little or nothing.", "barrier_eV": {"r²SCAN": 3.35, "r²SCAN+rVV10": 3.39, "PBEsol": 3.17, "HSE06": 3.46, "DD-PBE0": 3.64}, "r²SCAN": {"lowest_site": {"film's_bonds_changed": {"broken": {"Si–O": 1}}, "neighbours_Å": "O 2.12, O 2.51, O 2.62, Si 2.82, O 2.95, O 3.29", "guest's_Bader_charge_e": 2.04, "cell's_moment_μB": 0, "highest_filled_level": {"over_the_film's_valence_edge_eV": 0.83, "share_on_the_guest": 0.18}, "lowest_empty_level": {"over_the_film's_valence_edge_eV": 3.44, "share_on_the_guest": 0.9}, "film's_strain_energy_eV": 5.0, "atoms_within_3.6_Å_of_the_guest_xyz": "O -1.56 1.06 0.96; O 0.74 2.20 -0.95; O -0.10 -0.26 -2.61; Si -1.79 -0.02 -2.17; O 2.39 0.36 -1.69; O 1.74 -2.03 -1.93; Si 1.85 1.82 -2.17; Si -2.87 1.99 0.71"}, "highest_top": {"distance_from_the_lowest_site_Å": 9.4, "film's_bonds_changed_since_then": {"broken": {"Si–O": 1}, "made": {"Si–O": 1}}, "neighbours_Å": "O 2.01, O 2.52, O 3.21", "guest's_Bader_charge_e": 2.18, "cell's_moment_μB": 0.0, "guest's_Hirshfeld_moment_μB": 0.23, "lowest_empty_level": {"over_the_film's_valence_edge_eV": 2.46, "share_on_the_guest": 0.78}, "film's_strain_energy_eV": 7.27, "atoms_within_3.6_Å_of_the_guest_xyz": "O 0.78 1.84 -0.21; O -1.41 -0.18 -2.08; O -2.95 -1.23 -0.32; O 0.79 0.43 -3.36; Si 0.92 3.22 -1.07"}, "hops": [{"top_eV": 0.77, "neighbours_at_the_top_Å": "O 2.03, Si 2.90", "next_site_eV": 0.21, "neighbours_there_Å": "O 2.08, O 2.56, O 2.79, O 2.96, Si 3.18", "guest_moves_Å": 2.6, "film's_largest_move_Å": 0.3}, {"top_eV": 2.76, "neighbours_at_the_top_Å": "O 2.58, O 2.75, O 2.82, O 3.22", "next_site_eV": 1.96, "neighbours_there_Å": "O 2.09, O 2.42, O 2.67, O 2.72, O 2.82, O 3.26", "guest_moves_Å": 0.8, "film's_largest_move_Å": 2.1, "lesser_sites_passed": 3}, {"top_eV": 2.63, "neighbours_at_the_top_Å": "O 2.15, O 2.32, O 2.70, O 2.72, O 2.72", "next_site_eV": 1.97, "neighbours_there_Å": "O 2.08, O 2.31, O 2.65, O 2.69, O 2.85, O 2.96, O 3.22", "guest_moves_Å": 0.4, "film's_largest_move_Å": 1.1}, {"top_eV": 3.27, "top_is": "the highest point of a pull or a band, as no saddle converged", "neighbours_at_the_top_Å": "O 2.09, O 2.23, O 2.40, O 2.54, O 2.94, O 3.05", "next_site_eV": 1.66, "neighbours_there_Å": "O 2.06, O 2.29, O 2.66, O 2.72, O 3.06", "guest_moves_Å": 1.9, "film's_largest_move_Å": 1.9, "lesser_sites_passed": 1}, {"top_eV": 3.31, "neighbours_at_the_top_Å": "O 2.08, O 2.27, O 2.43, O 2.44, O 2.66, O 3.15", "next_site_eV": 1.0, "neighbours_there_Å": "O 2.14, O 2.44, O 2.55, O 2.58, O 2.63, O 2.74", "guest_moves_Å": 3.9, "film's_largest_move_Å": 2.7, "lesser_sites_passed": 2}, {"top_eV": 3.35, "neighbours_at_the_top_Å": "O 2.01, O 2.52, O 3.21", "next_site_eV": 2.93, "neighbours_there_Å": "O 2.08, O 2.55, O 2.58, O 2.96, O 3.14", "guest_moves_Å": 3.6, "film's_largest_move_Å": 0.4}], "film's_bonds_changed_at_the_end": {"broken": {"Si–O": 1}, "made": {"Si–O": 1}}, "lasting_change_in_the_film_eV": 0.0}}, "cell 3": {"search": "14 paths that a learned potential proposed, 682 pulls (166 of them drawing together atoms of the film that had lost a bond) and 32 bands met 205 sites and 61 converged saddles, in 21,195 force calls, of which the last 7,767 gained little or nothing.", "barrier_eV": {"r²SCAN": 2.92, "r²SCAN+rVV10": 3.0, "PBEsol": 2.67, "HSE06": 2.99, "DD-PBE0": 3.22}, "r²SCAN": {"lowest_site": {"film's_bonds_changed": {"broken": {"Si–C": 2}}, "neighbours_Å": "O 2.51, C 2.52, O 2.56, O 2.65, C 2.68, O 2.73, O 2.83", "guest's_Bader_charge_e": 2.09, "cell's_moment_μB": 0, "highest_filled_level": {"over_the_film's_valence_edge_eV": 0.11, "share_on_the_guest": 0.08}, "lowest_empty_level": {"over_the_film's_valence_edge_eV": 3.55, "share_on_the_guest": 0.83}, "film's_strain_energy_eV": 4.2, "atoms_within_3.6_Å_of_the_guest_xyz": "O 1.34 -0.64 2.02; C -0.14 2.20 1.21; O -1.01 -1.95 1.32; O -1.54 1.81 -1.16; C -2.61 0.04 0.59; O 1.46 -2.32 0.01; O -1.85 -0.62 -2.05; Si -2.70 0.58 -1.12; Si -1.44 2.91 0.14; Si 1.89 -2.14 1.59; O 2.41 2.32 -0.08; Si -2.67 -1.63 1.22; Si 1.48 2.99 1.13"}, "highest_top": {"distance_from_the_lowest_site_Å": 6.3, "film's_bonds_changed_since_then": {"broken": {"Si–O": 2}, "made": {"Si–O": 2, "Si–Si": 1}}, "neighbours_Å": "O 2.06, O 2.52, O 2.60, O 2.66, O 2.73, O 2.75, O 3.13", "guest's_Bader_charge_e": 2.23, "cell's_moment_μB": 0, "film's_strain_energy_eV": 8.48, "atoms_within_3.6_Å_of_the_guest_xyz": "O 1.21 -1.59 0.48; O -0.28 0.93 -2.32; O 2.32 -0.01 -1.18; O 1.38 2.02 1.03; O 0.08 -1.48 -2.30; O -0.96 1.64 1.98; Si 2.65 -1.58 -0.35; O -2.61 1.72 0.02; Si -0.84 -0.40 -3.24; Si 0.33 2.62 2.17; Si -2.60 1.61 1.65"}, "hops": [{"top_eV": 2.5, "neighbours_at_the_top_Å": "O 2.30, O 2.56, C 2.71, O 2.86, O 3.09", "next_site_eV": 1.24, "neighbours_there_Å": "O 2.19, O 2.56, O 2.63, O 2.67, O 2.71, O 2.97, O 3.15", "guest_moves_Å": 6.7, "film's_largest_move_Å": 1.6, "lesser_sites_passed": 3}, {"top_eV": 2.92, "neighbours_at_the_top_Å": "O 2.06, O 2.52, O 2.60, O 2.66, O 2.73, O 2.75, O 3.13", "next_site_eV": 0.92, "neighbours_there_Å": "O 2.04, O 2.65, O 3.06, O 3.24", "guest_moves_Å": 3.4, "film's_largest_move_Å": 3.0, "lesser_sites_passed": 8}, {"top_eV": 2.78, "neighbours_at_the_top_Å": "O 1.85, O 2.84, O 2.85, O 2.86, O 2.89, O 2.93, O 2.98, O 3.09, O 3.30", "next_site_eV": 0.67, "neighbours_there_Å": "O 2.11, O 2.15, O 2.53, O 2.65, O 2.88, O 2.98", "guest_moves_Å": 6.4, "film's_largest_move_Å": 5.4, "lesser_sites_passed": 2}, {"top_eV": 1.98, "neighbours_at_the_top_Å": "O 2.01, O 2.65, O 2.69, O 2.83, O 2.83, O 2.96, O 3.08", "next_site_eV": 0.89, "neighbours_there_Å": "O 2.14, O 2.20, O 2.64, O 2.73, O 2.78, O 3.27", "guest_moves_Å": 3.2, "film's_largest_move_Å": 1.1}, {"top_eV": 2.31, "top_is": "the highest point of a pull or a band, as no saddle converged", "neighbours_at_the_top_Å": "O 2.37, O 2.40, O 2.59, O 2.91", "next_site_eV": 0.74, "neighbours_there_Å": "O 2.14, O 2.19, O 2.57, O 2.87, O 2.87, O 3.07, O 3.24", "guest_moves_Å": 4.6, "film's_largest_move_Å": 2.0, "lesser_sites_passed": 3}, {"top_eV": 2.47, "top_is": "the highest point of a pull or a band, as no saddle converged", "neighbours_at_the_top_Å": "O 2.06, O 2.44, O 2.46, O 2.56, O 2.81, O 3.02", "next_site_eV": 1.21, "neighbours_there_Å": "O 1.98, O 2.61, O 2.76, O 2.89, O 2.95, O 2.97, O 2.97", "guest_moves_Å": 5.1, "film's_largest_move_Å": 3.5, "lesser_sites_passed": 1}], "film's_bonds_changed_at_the_end": {"broken": {"Si–O": 5}, "made": {"Si–O": 4, "Si–C": 2}}, "lasting_change_in_the_film_eV": -1.77}}}, "doubts": ["Some of these results are doubtful; see the notes after them."], "notes_on_the_results": {"doubts": ["At the highest top in cell 1, the state in HSE06 has opposite spins on different atoms, but the structure was found without spin.", "The highest top in cell 1 is the highest point of a pull or a band, as no saddle converged, so it's rough.", "In cell 1 the single points put the barrier far from the search's own, so an electronic state probably differs.", "At the highest top in cell 2, in r²SCAN, r²SCAN+rVV10, PBEsol and HSE06, an electron lies in the film, away from the guest.", "In cell 3 the guest leaves the film damaged, so a lower way probably exists, which may be a collective one."]}, "run_times": ["further relaxations at one charge, in r²SCAN at the searches' cutoff, in our DFT code, 3 runs (117 atoms): 1,893 to 2,193 s each on 8 vCPUs (Intel Xeon).", "a stretch of the search for hops, in r²SCAN at the searches' cutoff, in our DFT code, 3 runs (117 atoms): 6,924 to 7,838 s each on 8 vCPUs (AMD EPYC, Intel Xeon).", "searches for saddles and their ends with a learned potential, and not DFT, 6 runs (117 atoms): 215 to 719 s each on one shared H100.", "saddles from proposed paths, in r²SCAN at the searches' cutoff, in our DFT code, 3 runs (117 atoms): 6,354 to 13,271 s each on 8 vCPUs (AMD EPYC, Intel Xeon).", "a stretch of the search for hops, in r²SCAN at the searches' cutoff, in our DFT code, 14 runs (117 atoms): 1,598 to 8,177 s each on 16 vCPUs (AMD EPYC, AMD EPYC 9755, Intel Xeon).", "bands that could complete a lower chain, in r²SCAN at the searches' cutoff, in our DFT code, 4 runs (117 atoms): 65 to 77 s each on one H100.", "a stretch of the search for hops, in r²SCAN at the searches' cutoff, in our DFT code (117 atoms): 948 s on one H100.", "single points in r²SCAN, with the search for lower states, in our DFT code, 10 runs (116 to 117 atoms): 306 to 4,372 s each on 8 vCPUs (AMD EPYC, AMD EPYC 9755, Intel Xeon).", "single points in r²SCAN, then r²SCAN+rVV10, then PBEsol, with the search for lower states, in our DFT code, 9 runs (117 atoms): 144 to 1,740 s each on 8 vCPUs (AMD EPYC, AMD EPYC 9755, Intel Xeon).", "single points in HSE06, then DD-PBE0, with the search for lower states, in our DFT code, 2 runs (117 atoms): 410 to 1,472 s each on 16 vCPUs (AMD EPYC, Intel Xeon).", "single points in HSE06, then DD-PBE0, with the search for lower states, in our DFT code, 7 runs (117 atoms): 29 to 49 s each on one H100.", "relaxations of the film with the guest taken out, in r²SCAN at the searches' cutoff, in our DFT code, 3 runs (116 atoms): 187 to 407 s each on 4 vCPUs (AMD EPYC 9755)."]}